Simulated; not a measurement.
{"formula": "CuTe", "space_group": "P4/nmm", "property": "optical response and colour of a metal", "method": {"name": "r²SCAN+rVV10", "program": "dft", "known_error": "In our tests on 21 metals, its reflectance near 633 nm missed the measured one by 4 percentage points in the median, but by 19 to 28 in copper, TiN and AuAl₂, and in an earlier test by 38 in VN."}, "notes": ["The spectrum is that of independent particles, without local fields or spin–orbit coupling. The free electrons' damping isn't calculated, but taken as 0.1 eV. The transitions between bands are smeared by 0.1 eV, and their lifetimes, which would smooth peaks and dips, are left out.", "A reflectance is a flat surface's at normal incidence, and the colour is that of its mirror reflection in daylight. They and ε are means over polarisations. The film is free-standing and has that mean ε, and the sunlight is AM1.5G. The sphere is far smaller than the wavelength, and a value for a range is a mean over photon energy. The dip is the lowest clear local minimum from 390 to 750 nm, and its place is only rough.", "r²SCAN+rVV10 puts the filled d bands of Cu too high, so any transitions from them begin too low, in a true metal by some tenths of an eV. Local fields would change ε most for light polarised perpendicular to its layers.", "The lowest plasmon is taken as the first energy at which ε₁ rises through zero with an ε₂ under 2, or under 5 if that zero is sharp. The strongest peak of energy loss can lie far higher."], "structure": {"origin_choice": 2, "cell": {"a": 3.812, "c": 6.241}, "sites": [["Cu", "2a", 0.75, 0.25, 0], ["Te", "2c", 0.25, 0.25, 0.2793]], "relaxed_in": "r²SCAN+rVV10", "starting_structure": "a calculated one from the Alexandria database"}, "values": {"unscreened_plasma_energy_of_free_electrons_eV": 4.86, "least_unscreened_plasma_energy_over_polarisations_eV": 3.8, "polarisation_of_plasmon_and_onset": "across c", "lowest_plasmon_eV": 2.49, "interband_onset_eV": null, "width_of_clear_window_above_plasmon_eV": 0.0, "reflectance_percent": {"450 nm": 13, "550 nm": 64, "633 nm": 71, "650 nm": 70}, "permittivity_at_633_nm": {"ε1": -6.8, "ε2": 4.5}, "dip_in_reflectance": {"wavelength_nm": 480, "reflectance_percent": 11}, "interband_ε2": {"0.5 eV": 30, "0.75 eV": 20, "1 eV": 22, "1.25 eV": 17, "1.5 eV": 12, "2 eV": 3.7, "3 eV": 2.2, "5 eV": 8.5}, "plasmonic_quality_−ε1/ε2_at_633_nm": 1.5, "colour_CIELAB": {"L*": 80, "a*": 2, "b*": 63, "C*": 63}, "sunlight_absorbed_by_an_opaque_piece_percent": 41, "daylight_through_a_10_nm_film_percent": 78, "width_of_hyperbolic_range_eV": 0.03, "absorption_of_a_small_sphere_in_water_um2_per_um3": {"400 to 700 nm": 35, "700 to 1350 nm": 6.5}, "mean_interband_ε2_from_800_to_2500_nm": 20}, "ground_state": {"method": "r²SCAN+rVV10", "program": "dft", "energy_above_hull_meV_per_atom": 0, "magnetic_order": "none"}, "notes_on_the_results": {"notes": ["The free electrons' plasma energy is 4.86 eV (5.3 across c and 3.8 along c). The plasmon is given for light polarised across c, where the crystal conducts best. With the transitions between bands, the lowest plasmon lies at 2.49 eV, where that polarisation's ε₁ rises through zero and ε₂, with the free electrons' part, is 1.2. By axis, the lowest plasmons are: 2.49 eV across c and 2.30 eV (a zero at 1.09 eV is too damped) along c.", "Up to 8 eV, the mean ε₂ of the transitions between bands has local peaks of 12 at 4.6 eV and 13 at 5.4 eV. For light polarised across c, the ε₂ of the transitions between bands is already over 1 at 0.3 eV, the lowest energy that is looked at, so no onset is given. But it falls under 1 higher up. Counting only energies below 5 eV, it stays there longest from 2.21 eV, and that stretch ends at 2.49 eV. It is over 1 at the plasmon, so no clear window, in which it would stay under 1, opens there.", "At 633 nm, by axis, ε is −8.3 + 3.1i across c and −3.8 + 7.3i along c. Depending on the polarisation, it reflects 80% across c and 51% along c, a contrast of 29 points.", "Between 0.5 and 5 eV, a small sphere of it in water absorbs with its most prominent peak at 2.27 eV, where its cross-section for each volume is 181 μm² per μm³ and ε is −3.4 + 0.93i for the polarisation that absorbs most. The sphere's plasmon needs ε₁ near −3.5 and a small ε₂.", "From 6.20 eV to 7.13 eV, ε₁ is negative for one polarisation and positive for another, and that is the widest of several such stretches. But to count as hyperbolic it has to be larger in size than ε₂ in both, and no such range is 0.05 eV wide. Within that stretch it comes nearest at 6.40 eV, where ε is −1.6 + 6.1i across c and 0.82 + 5.4i along c."]}, "run_times": {"this_property": ["r²SCAN+rVV10 single point with independent-particle optics (4 atoms, 640 k-points, 320-point k-mesh for the optics, 63 bands, k·p interpolation between the k-points): 44 s on 4 vCPUs (Intel Xeon)."]}}